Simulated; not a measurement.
{"formula": "GaSe", "space_group": "C2/m", "property": "band gap", "method": {"name": "HSE06, without phonons or spin–orbit coupling, but for the values that name the coupling", "program": "dft", "known_error": "In our tests on 150 semiconductors to which it gave 1 to 4 eV, HSE06 missed the measured gap by 0.3 eV on average, and was up to about 1 eV too narrow in ionic ones."}, "notes": ["HSE06's band edges were sought on its k-mesh, at points where the ground state's bands lie at or near their edges, and where its own levels pointed to a narrower gap. So a place that symmetry doesn't fix is usually taken from those bands, and is only rough.", "Coordinates of k are in the reciprocal axes of the conventional cell."], "structure": {"cell": {"a": 10.127, "b": 3.778, "c": 5.438, "beta": 106.09}, "sites": [["Ga", "4i", 0.1099, 0, 0.4491], ["Se", "4i", 0.3323, 0, 0.7948]], "relaxed_in": "r²SCAN+rVV10", "starting_structure": "a calculated one from the Alexandria database"}, "values": {"band_gap_eV": 1.47, "gap_type": "indirect", "valence_top_at": "zone-boundary point k = (1, 0, 0)", "conduction_bottom_at": "zone-boundary point k = (0, 0, 0.5)", "least_direct_gap_eV": 2.24, "least_direct_gap_at": "near k = (0.8, 0, −0.16)", "band_gap_with_spin_orbit_eV": 1.45}, "measured": ["Measured on GaSe (layered): band gap 2.05 eV (300 K, direct).", "Measured on GaSe (layered bulk, P-6m2): band gap 2.1 eV (photoluminescence).", "Measured on GaSe (hexagonal layered): smallest direct gap 2.2 eV.", "Measured on GaSe (ε, P-6m2): smallest direct gap 2.03 eV (single crystal, optical absorption).", "Measured on GaSe (phase not stated): smallest direct gap 2.0 eV (single crystal, 298 K, E0 reflection peak at zone centre, same for both polarizations)."], "ground_state": {"method": "r²SCAN+rVV10", "program": "dft", "energy_above_hull_meV_per_atom": 78, "band_gap_eV": 1.04, "magnetic_order": "none"}, "notes_on_the_results": {"notes": ["The gap with spin–orbit coupling is HSE06's, less the 0.02 eV that the coupling takes from the gap in r²SCAN on this structure.", "The remaining notes are on the crystal's structure and ground state.", "The crystal lies 78 meV per atom above another structure of this formula, a measured one (COD 2105478) in space group P-6m2."]}, "run_times": {"this_property": ["HSE06 single point with band energies (4 atoms, 240 k-points, bands at 4 k-points): 15 s on 16 vCPUs (AMD EPYC).", "r²SCAN single point, 2 runs (4 atoms): 8 s (100 k-points) and 10 s (392 k-points) on 4 vCPUs (AMD EPYC).", "r²SCAN single point with band energies, 5 runs (4 atoms, 100 k-points): from 5 s to 9 s (both of those: bands at 11 k-points) on 4 vCPUs (AMD EPYC), summing to 34 s.", "r²SCAN+SOC single point with band energies (4 atoms, 100 k-points, with a search for the band edges over many further k-points): 8 s on 16 vCPUs (AMD EPYC).", "Together these used 9.6 vCPU-minutes.", "Of these, the runs added for a study of the band edges with spin–orbit coupling (methods run: r²SCAN, r²SCAN+SOC) used 5.6 vCPU-minutes.", "A calculation may also rest on runs that weren't added for it."]}}